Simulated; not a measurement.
{"film": "ZrSi2", "face": "ZrSi₂(021)", "precursor": "ZrCl4", "co_reactants": ["SiH3N(CH3)2"], "about": "A calculated cycle of thermal atomic layer deposition (ALD), in growth on one face of the film itself, so it says nothing of nucleation on another material. Its values are calculated, and use a measurement only where they say so. The precursor and the process may never have been tried, and volatility wasn't calculated. * marks an adsorbed species, (g) a gas and (s) a solid. Formulas show which atoms are joined, and no multiple bonds.", "caveat": "In rev-vdW-DF2's tests of this slab with Cl, CO and an adatom, a finer k-mesh than the energies' moved an energy of adsorption by up to 0.02 eV (1.3%), a wider cell (where the site was the same) by 0.03 eV (2.3%), and more held layers by 0.10 eV (7.1%), where the percentages are of those energies' mean size. By rev-vdW-DF2's static energies this ending would take up more Si even at the film's Si-poor limit, so a lone fragment here binds to a face that would probably be partly covered.", "series": ["Thermal ALD on ZrSi₂(021) with SiH3N(CH3)2, in which the metal's precursor changes", "Thermal ALD on ZrSi₂(021) from ZrCl4, in which the co-reactant changes", "Thermal ALD from ZrCl4 and SiH3N(CH3)2, in which the film or its face changes"], "conditions": "ZrCl4 at 10 Pa for 2 s, then SiH3N(CH3)2 at 100 Pa for 10 s, each followed by 5 s in vacuum.", "method": {"slab": "The slab was cut from the crystal at rev-vdW-DF2's lattice (a = 3.698, b = 14.789, c = 3.674 Å), and is 8.9 Å thick, with its lowest 56% of atoms held and Si outermost. In rev-vdW-DF2 it had the lowest surface energy, by only 2.8%, of 36 endings of 9 low-index faces that aren't polar, each in its smallest cell, at chemical potentials midway between those of the film's equilibria with its two neighbouring solids.", "dft": "Plane-wave PAW DFT in our DFT code. Each adsorbed fragment and each step was calculated alone on a slab about 11 to 14 Å wide. Learned potentials proposed poses and paths, and rev-vdW-DF2 gave the structures and the adsorbates' harmonic vibrations. r²SCAN+rVV10, optB88-vdW and RPBE are single points on those. optB88-vdW is close kin to rev-vdW-DF2, so their agreement shows little. RPBE has no dispersion, and can leave a molecule unbound on those structures, which acts as a false barrier to its landing, so its kinetics means little for bulky precursors.", "network": "The steps were listed by rule: the loss of each ligand, the scissions of small fragments, chosen transfers of H and of ligands, and the ways to volatile products. A step outside that list may be faster. A metal complex or silane that any of our cycles doses is taken only in the pose in which it lands, even where a step makes it on the face. Some have a form that is lower by 0.2 to about 2 eV, so such a step can be far too slow. A larger ligand breaks down only by the one or two routes that a rough search with the learned potential PET-MAD found easiest, and takes H in one order. That choice matters: for one Ru precursor, adding other cycles' carbon fragments cut the growth 7 to 600 times, and the precursor's own deposition thousands of times.", "rates": "Harmonic transition-state theory, on the adsorbates' own modes less a saddle's lowest, with those under 50 cm⁻¹ raised to that, and ideal gases with their full entropy. There's no tunnelling, and equivalent paths count once. Diffusion and a molecule's landing in its adsorbed state are assumed to have no barrier. An atom joins or leaves a solid, with no barrier, as a bare adatom. On a flat face a lone one usually lies well above the solid, so the last ligand may leave more easily at a real step or island. A metal atom can also do so with one of the face's O, as at a kink, and in a further run with one halogen. Either can give etching, which may or may not be real. Where DFT's layers of a compound film's own elements, or of Al or Zn, gather into islands, atoms also pass straight between those and the solids, which can speed etching as well as growth, though a step's values are a lone adatom's. Other atoms first have to leave theirs.", "simulation": "Our own mean-field rate equations, with 15 sites a nm² and nothing fitted to measurements, ran from the clean face for up to 100 cycles. Residues can go on building up for thousands, so even a growth that isn't marked as still changing may later fall, or stop. By-products never return, one with a metal, Si or B but no C or H leaves no faster than its vapour pressure in that functional allows (where it isn't also a reactant, and the calculated solids and 100 Pa of O2 can make it up; RPBE's is often many powers of ten above the others', and can give false etching), and the face keeps its structure. In a cycle, residues stay on top and block the face, and a solid that their chemical potentials favour is only noted. The precursor was also run by itself, on the steps that all its cycles on this face share, and once more with its metal's carbides, nitrides, oxides and phosphides free to grow and one atomic layer of the film within reach. Any carbon of its own can also become graphite, with no barrier, in a third such run, and in no other. In those three its own O, and its N except on a nitride, are crowded as its other fragments are. No other solid has a surface of its own, so the model can miss the growth of an oxide that ends a real window. The cycles ended sooner only where they repeated exactly, or were very slow to integrate. Any others are marked as still changing if their deposit varied by over 5% plus 0.005 atoms a nm² in the last 30, unless they swing. A swing's mean can depend on the time steps. The metal and each calculated compound of the film's two elements can grow, with no barrier to nucleation or to mixing, though a bare metal atom reaches a compound only through its pure solid, and one atomic layer of the earlier film can react in each cycle, or in the whole of a reactant's run by itself. Many windows rest on that depth. Si or B that nothing takes up stays adsorbed, so its dose limits itself by assumption. Bare foreign adatoms that are under 1e-20 a site name no solid, unless the face also holds islands of them, or bare carbon chains.", "crowding": "A fragment's binding weakens as in DFT's layers of it, or of one with the same two or more atoms other than H, and steeply beyond the densest, which a small cell can make too sharp for a large ligand. Any other, and NH3, is raised by the layer's spreading pressure times its van der Waals footprint, and if it's volatile by at most its binding. Any attraction in DFT's layers is left out, unless single atoms gather into islands. A gas with a calculated vapour pressure counts as volatile above 1e-4 Pa, a sharp switch that can itself start or stop the growth. Only this cycle's own layers lend their curves, so another cycle on this face may crowd the same fragment differently. A molecule that may lie on top of the layer takes almost no room, so one that evaporates slowly can pile up past a layer. A metal complex's saddle is raised as its reactants are, and any other by the mean of its two sides. There are no hydrogen bonds between unlike species, so NH3 and H2O are hindered too much. In 5678 of our rev-vdW-DF2 calculations of a fragment or a saddle in a layer of another, made after this rule was chosen, the mean rise was 0.52 eV, and 0.80 eV by this rule, whose mean error was 0.50 eV (77% of the rises' mean size). 40% of those layers were of O, CO, Cl or F, and 75% on pure metals. A full layer can jam, since a step's products need their whole size in it, which can give a false lack of growth. Growth can be very sensitive to those sizes: making one residue 7% smaller cut one cycle's a hundredfold, and giving fragments that differ only in H their own sizes, in place of one, moved some onsets by over 200 K, in several functionals alike. The model also assumes that H crowds only H, that bare metal atoms crowd only each other, that a co-reactant's own O, N, halogen, Si, B, Al or Zn species crowd only each other (but for O beside a halide or oxide precursor), and that all the rest crowd each other. In DFT's layers those groups do crowd each other. The assumption stands in for a real layer's defects and for reactions on top of it, so the groups' amounts can add up to more than a real face holds. One further run has a single group. Where a layer was calculated in two cells, and its lone fragment binds more strongly in the wider one than in the narrower, that gain is left out, as is any smaller repulsion."}, "checks_against_measurements": ["This model missed our pass mark against published processes (70% of each outcome right, and temperatures within 50 K, better than guessing their median and 75% in order). So did an earlier version, whose cases guided its changes. It ran at its own doses, on flat faces, and is fitted to no case, but wasn't built blind to any. Growth counted, self-limited or not, at any temperature that the paper tried, unless one foreign solid stayed favoured. The figures are rev-vdW-DF2's. Its new cases are too few for a pass. Of 6 processes that grew the metal, it grew it in 3, but all of those are just old cases with one more dose. In 6 that grew an oxide or a nitride, it grew no metal, but nothing else either. For 7 precursors, its temperatures of decomposition were a mean 219 K from the published ones (42% of the absolute temperature; +162 K with its sign), or 120 K (23%; +40 K) if their carbon can become graphite, against 85 K for guessing their median. Many of the published ones are only upper bounds, and one is disputed. On the old cases, which are no test of the changes, it grew the metal in 19 of the 24 that did (RPBE in 4, and rev-vdW-DF2 in 2 if every adsorbate crowds every other), and wrongly in 3 of the 11 that didn't. It was off by 78 K (16%; +58 K) in 18 lowest reported temperatures of growth, against 47 K for guessing, and by 267 K (50%; +255 K) in 8 of decomposition, or 126 K (24%; +37 K) with graphite, against 86 K. Temperatures outside 50 to 650 °C count as those ends, and without graphite 9 of the 15 precursors didn't decompose below 650 °C. Most of the processes that grew the metal burn the ligands of Ru, Rh or Ir, and none confirms the model's growth from a chloride, or of a silicide or an aluminide.", "The model also missed our pass mark on published processes for Co, Cu, Ni, Pt, W and four nitrides, with no silicide or aluminide among them. They were listed beforehand, but the model was then changed after runs on closely related cycles, and a few weren't calculated. In rev-vdW-DF2 it grew the metal in 13 of 15 that did (7 if every adsorbate crowds every other, and 4 in RPBE), though two of those were only a Cu precursor's own decomposition. The count stayed at 13 until more of nitrogen's steps were added, which made it 14, but that came after these results had been seen, so the gain is no test. It grew the metal in just 2 of 12 more that had been set aside as poorer tests. It grew a conducting nitride in 2 of 10 that did, and only from 450 °C. Of 28 that gave an oxide, another nitride or nothing, it wrongly grew the conductor in 11 (4 with that crowding), and nothing in 14. With O₂ or O₃ as the only co-reactant, all 12 processes of Co, Cu, Ni and W really gave oxides, but it gave the metal in 7. It was off by a mean 122 K (23% of the absolute temperature; +89 K with its sign) in 11 lowest reported temperatures of growth, most of all on the nitrides, against 79 K for guessing their median. In 11 temperatures of decomposition, many only bounds and none on Cu or Ni, it was off by 264 K (51%; +264 K), or 135 K (26%; +84 K) with graphite, against 66 K. Those figures count as 650 °C the 2 that didn't grow below that, and the 7 that didn't decompose (1 with graphite).", "Against the tabulated enthalpies of 26 whole reactions of 12 precursors (halides, carbonyls and RuO₄), for each molecule of precursor, the mean absolute error was 1.57 eV (47% of the mean size) in rev-vdW-DF2, 1.59 (47%) in r²SCAN+rVV10, 1.94 (57%) in optB88-vdW and 1.76 (52%) in RPBE. Every one was too far uphill in every method, so the methods' spread doesn't show this error. VASP repeated three of them in all but RPBE, and was a further 0.05 to 0.36 eV uphill (2% to 13% of the error). In rev-vdW-DF2, 93 differences between them of over 0.3 eV (5.1 on average) were 15% off, and 95% had the right sign. So rev-vdW-DF2 missed our pass mark (0.5 eV and 15%). For 3 that burn two precursors' ligands, the mean absolute error was 5.53 eV (8.9% of the mean size) in rev-vdW-DF2, 4.46 (7.1%) in r²SCAN+rVV10, 5.67 (9.1%) in optB88-vdW and 4.88 (7.8%) in RPBE. So rev-vdW-DF2 missed our pass mark (the same).", "Against 15 barriers of small molecules on Ru, Rh, Ir and NiAl, derived from measurements (three are those of functionals that match molecular beams, one of them RPBE), the mean absolute error was 0.41 eV (46% of the mean size) in rev-vdW-DF2, 0.50 (55%) in r²SCAN+rVV10, 0.35 (39%) in optB88-vdW and 0.16 (18%) in RPBE. On average rev-vdW-DF2 put the 7 from the gas 0.56 eV (77%) too low, the 5 splittings on the surface 0.29 eV (31%) too low and the 3 recombinations 0.28 eV (22%) too high. In rev-vdW-DF2, 29 differences between them of over 0.2 eV (0.87 on average) were 58% off, and 86% had the right sign. So rev-vdW-DF2 missed our pass mark (0.2 eV and 25%, with differences under 50% off and 85% right in sign). RPBE met it. Trends between faces are barely tested. No measured case had a halogen, a precursor or a large ligand, or was on Mo or a silicide.", "Against 9 binding energies of H, O and small molecules on Ru, Rh and Ir, derived from measurements, the mean absolute error was 0.33 eV (29% of the mean size) in rev-vdW-DF2, 0.49 (43%) in r²SCAN+rVV10, 0.33 (29%) in optB88-vdW and 0.29 (25%) in RPBE. In rev-vdW-DF2, all of them were too strong. RPBE's error is mostly that of NH₃ and two alkanes, which it binds too weakly or not at all. In rev-vdW-DF2, 7 differences between them of over 0.2 eV (0.61 on average) were 25% off, and 100% had the right sign. So rev-vdW-DF2 missed our pass mark (0.2 eV and 25%, with differences under 50% off and 85% right in sign). Trends between faces are barely tested. No measured case had a halogen, a precursor or a large ligand, or was on Mo or a compound."], "this_network": {"fragments": 69, "steps": {"with a saddle": 108, "with no saddle on their lowest proposed path": 1, "with an estimated top": 2, "dropped, since a fragment of theirs falls apart by itself": 1}, "layers": 17}, "how_steps_are_given": "Each functional's list is the reaction energy and the barrier (electronic, in eV), and log10 of the rate constant per second at 200, 300 and 400 °C. All are for the bare face, and count from reactants that lie apart, so crowding changes them. A rate is the constant times each reactant's coverage, and a landing's is for one site at its dose's pressure. The bonds and the prefactor are rev-vdW-DF2's, and the prefactor goes with the electronic barrier at 300 °C. The lists of fastest steps rank only scissions, chosen transfers and desorption, and not additions or most other reverse steps, which may be faster.", "cycle": {"simulation": "rev-vdW-DF2's at 475 °C", "outcome": "self-limited growth, with solid C favoured", "its last cycle's balance for each Zr atom, to two figures, without traces but with side reactions, which an endless supply of gas can make huge": "ZrCl4(g) + 3.9 SiH3N(CH3)2(g) → ZrSi2(s) + 3.6 CH3NCH2(g) + 2 SiCl2(g) + 0.2 C2H2(g) + 0.079 HCN(g) + 8.1 H2(g)", "route": "One closed route along that cycle's net flows, for one unit of ZrSi2. Others run beside it, so its net reaction needn't be the balance.", "net": {"reaction": "ZrCl4(g) + 4 SiH3N(CH3)2(g) → ZrSi2(s) + 4 CH3NCH2(g) + 2 SiCl2(g) + 8 H2(g)", "electronic energy, and free energy at 200, 300 and 400 °C with each gas at 1 bar, in eV": {"rev-vdW-DF2": [8.61, 2.19, 1.07, -0.07], "r²SCAN+rVV10": [10.11, 3.69, 2.57, 1.44], "optB88-vdW": [9.04, 2.62, 1.5, 0.36], "RPBE": [8.19, 1.77, 0.65, -0.49]}, "agreement": "The functionals agree on the sign at 300 °C, where they differ by up to 1.92 eV, or 133% of its mean size."}, "doses": [{"dose": "ZrCl4", "sum": "ZrCl4(g) + 4 Si* → ZrSi2(s) + 2 SiCl2(g)", "steps": [{"step": "ZrCl4(g) → ZrCl4*", "rev-vdW-DF2": [-1.64, 0.0, 3.7, 3.7, 3.6], "r²SCAN+rVV10": [-1.64, 0.0, 3.7, 3.7, 3.6], "optB88-vdW": [-1.61, 0.0, 3.7, 3.7, 3.6], "RPBE": [0.02, 0.02, -1.9, -1.7, -1.4]}, {"step": "ZrCl4* → ZrCl3* + Cl*", "rev-vdW-DF2": [-0.67, 0.21, 11.1, 11.5, 11.8], "r²SCAN+rVV10": [-0.8, 0.05, 12.8, 12.9, 13.0], "optB88-vdW": [-0.62, 0.15, 11.8, 12.1, 12.3], "RPBE": [-0.74, 0.0, 13.0, 13.1, 13.1], "bonds_at_the_saddle": "Zr–Cl 3.19 Å", "log10_prefactor": 13.4}, {"step": "ZrCl3* → ZrCl2* + Cl*", "rev-vdW-DF2": [0.0, 0.9, 3.2, 4.9, 6.0], "r²SCAN+rVV10": [-0.05, 1.02, 1.9, 3.8, 5.1], "optB88-vdW": [0.07, 0.94, 2.7, 4.5, 5.7], "RPBE": [-0.04, 0.94, 2.7, 4.5, 5.7], "bonds_at_the_saddle": "Zr–Cl 3.36 Å", "log10_prefactor": 12.8}, {"step": "ZrCl2* → ZrCl* + Cl*", "rev-vdW-DF2": [0.06, 0.86, 3.7, 5.3, 6.4], "r²SCAN+rVV10": [0.02, 0.89, 3.4, 5.0, 6.2], "optB88-vdW": [0.09, 0.85, 3.8, 5.4, 6.5], "RPBE": [0.01, 0.6, 6.4, 7.5, 8.3], "bonds_at_the_saddle": "Zr–Cl 3.57 Å", "log10_prefactor": 12.8}, {"step": "ZrCl* → Zr* + Cl*", "rev-vdW-DF2": [0.65, 1.32, -1.9, 0.5, 2.3], "r²SCAN+rVV10": [0.66, 1.5, -3.7, -1.0, 1.0], "optB88-vdW": [0.72, 1.37, -2.4, 0.1, 1.9], "RPBE": [0.89, 1.64, -5.3, -2.2, -0.1], "bonds_at_the_saddle": "Zr–Cl 3.28 Å", "log10_prefactor": 12.2}, {"step": "Cl* + Si* → SiCl*", "times": "2", "rev-vdW-DF2": [0.39, 1.03, 1.8, 3.8, 5.1], "r²SCAN+rVV10": [0.43, 1.25, -0.5, 1.8, 3.4], "optB88-vdW": [0.43, 1.02, 1.9, 3.9, 5.2], "RPBE": [0.15, 1.08, 1.3, 3.3, 4.7], "bonds_at_the_saddle": "Si–Cl 2.58 Å", "log10_prefactor": 12.8}, {"step": "SiCl* + Cl* → SiCl2*", "times": "2", "rev-vdW-DF2": [0.87, 1.08, 0.9, 2.9, 4.4], "r²SCAN+rVV10": [0.89, 1.23, -0.6, 1.7, 3.3], "optB88-vdW": [0.77, 1.03, 1.4, 3.4, 4.7], "RPBE": [0.78, 1.08, 1.0, 3.0, 4.4], "bonds_at_the_saddle": "Si–Cl 2.30 Å", "log10_prefactor": 12.5}, {"step": "SiCl2* → SiCl2(g)", "times": "2", "rev-vdW-DF2": [2.33, 2.33, -7.0, -2.9, 0.0], "r²SCAN+rVV10": [2.73, 2.73, -11.3, -6.4, -3.0], "optB88-vdW": [2.27, 2.27, -6.4, -2.4, 0.4], "RPBE": [1.68, 1.68, -0.1, 2.8, 4.8], "log10_prefactor": 17.6}, {"step": "Zr* → Zr(s)", "reaction_energy_eV": {"rev-vdW-DF2": 0.42, "r²SCAN+rVV10": 0.54, "optB88-vdW": 0.37, "RPBE": 0.44}}, {"step": "1/2 Zr(s) + Si* → 1/2 ZrSi2(s)", "times": "2", "reaction_energy_eV": {"rev-vdW-DF2": -0.78, "r²SCAN+rVV10": -0.8, "optB88-vdW": -0.73, "RPBE": -0.72}}]}, {"dose": "SiH3N(CH3)2", "sum": "4 SiH3N(CH3)2(g) → 4 CH3NCH2(g) + 8 H2(g) + 4 Si*", "steps": [{"step": "SiH3N(CH3)2(g) → SiH3N(CH3)2*", "times": "4", "rev-vdW-DF2": [-1.38, 0.0, 5.0, 4.9, 4.9], "r²SCAN+rVV10": [-1.54, 0.0, 5.0, 4.9, 4.9], "optB88-vdW": [-1.26, 0.0, 5.0, 4.9, 4.9], "RPBE": [-0.08, 0.0, -1.1, -1.1, -1.0]}, {"step": "SiH3N(CH3)2* → SiH2N(CH3)2* + H*", "times": "4", "rev-vdW-DF2": [-0.53, 0.21, 11.4, 11.7, 12.0], "r²SCAN+rVV10": [-0.58, 0.32, 10.2, 10.8, 11.1], "optB88-vdW": [-0.63, 0.25, 11.0, 11.4, 11.6], "RPBE": [-0.9, 0.23, 11.2, 11.5, 11.8], "bonds_at_the_saddle": "Si–H 1.73 Å", "log10_prefactor": 13.6}, {"step": "SiH2N(CH3)2* → SiHN(CH3)2* + H*", "times": "4", "rev-vdW-DF2": [-0.31, 0.45, 8.9, 9.6, 10.1], "r²SCAN+rVV10": [-0.4, 0.47, 8.7, 9.5, 10.0], "optB88-vdW": [-0.2, 0.57, 7.7, 8.6, 9.3], "RPBE": [-0.35, 0.44, 9.0, 9.7, 10.2], "bonds_at_the_saddle": "Si–H 2.17 Å", "log10_prefactor": 13.6}, {"step": "SiHN(CH3)2* → SiN(CH3)2* + H*", "times": "4", "rev-vdW-DF2": [-0.66, 0.26, 11.3, 11.7, 12.0], "r²SCAN+rVV10": [-0.71, 0.27, 11.2, 11.6, 11.9], "optB88-vdW": [-0.59, 0.3, 10.9, 11.3, 11.7], "RPBE": [-0.68, 0.24, 11.5, 11.9, 12.2], "bonds_at_the_saddle": "Si–H 2.05 Å", "log10_prefactor": 14.0}, {"step": "SiN(CH3)2* → N(CH3)2* + Si*", "times": "4", "rev-vdW-DF2": [-0.39, 0.91, 1.9, 3.6, 4.7], "r²SCAN+rVV10": [-0.39, 1.03, 0.7, 2.5, 3.9], "optB88-vdW": [-0.42, 0.93, 1.7, 3.4, 4.6], "RPBE": [0.05, 1.19, -1.0, 1.2, 2.7], "bonds_at_the_saddle": "N–Si 2.31 Å", "log10_prefactor": 11.6}, {"step": "N(CH3)2* → CH3NCH2* + H*", "times": "4", "rev-vdW-DF2": [0.3, 1.29, 1.1, 3.2, 4.7], "r²SCAN+rVV10": [0.22, 1.4, 0.0, 2.3, 3.9], "optB88-vdW": [0.32, 1.35, 0.4, 2.6, 4.2], "RPBE": [0.37, 1.42, -0.3, 2.0, 3.7], "bonds_at_the_saddle": "C–H 1.78 Å", "log10_prefactor": 14.5}, {"step": "CH3NCH2* → CH3NCH2(g)", "times": "4", "rev-vdW-DF2": [1.79, 1.79, 0.0, 3.1, 5.3], "r²SCAN+rVV10": [1.98, 1.98, -2.1, 1.5, 3.9], "optB88-vdW": [1.78, 1.78, 0.1, 3.3, 5.4], "RPBE": [0.82, 0.82, 10.3, 11.7, 12.6], "log10_prefactor": 18.9}, {"step": "2 H* → H2*", "times": "8", "rev-vdW-DF2": [0.97, 1.3, 0.1, 2.5, 4.1], "r²SCAN+rVV10": [1.15, 1.46, -1.6, 1.0, 2.9], "optB88-vdW": [0.96, 1.33, -0.2, 2.1, 3.8], "RPBE": [0.93, 1.29, 0.2, 2.5, 4.1], "bonds_at_the_saddle": "H–H 1.20 Å", "log10_prefactor": 13.8}, {"step": "H2* → H2(g)", "times": "8", "rev-vdW-DF2": [0.14, 0.14, 13.0, 13.1, 13.1], "r²SCAN+rVV10": [0.17, 0.17, 13.0, 13.1, 13.1], "optB88-vdW": [0.11, 0.11, 13.0, 13.1, 13.1], "RPBE": [-0.06, 0.0, 13.0, 13.1, 13.1], "log10_prefactor": 14.3}]}]}, "competing_reactions": {"fastest_steps_of_each_reactant_and_ligand": {"ZrCl4*": [{"step": "ZrCl4* → ZrCl3* + Cl*", "values": "as above"}, {"step": "ZrCl4* + Si* → ZrCl3* + SiCl*", "rev-vdW-DF2": [-0.28, 0.65, 5.7, 6.9, 7.8], "r²SCAN+rVV10": [-0.37, 0.71, 5.1, 6.4, 7.3], "optB88-vdW": [-0.19, 0.7, 5.2, 6.5, 7.4], "RPBE": [-0.59, 0.57, 6.5, 7.6, 8.3], "bonds_at_the_saddle": "Zr–Cl 2.66 Å, Cl–Si 2.55 Å", "log10_prefactor": 12.6}, {"step": "ZrCl4* → ZrCl4(g)", "rev-vdW-DF2": [1.64, 1.64, 0.9, 3.8, 5.8], "r²SCAN+rVV10": [1.64, 1.64, 1.0, 3.8, 5.8], "optB88-vdW": [1.61, 1.61, 1.2, 4.0, 6.0], "RPBE": [-0.02, 0.0, 13.0, 13.1, 13.1], "log10_prefactor": 18.2}], "SiH3N(CH3)2*": [{"step": "SiH3N(CH3)2* → SiH2N(CH3)2* + H*", "values": "as above"}, {"step": "SiH3N(CH3)2* → N(CH3)2* + SiH3*", "note": "Its top isn't a converged saddle, but is held where a learned potential's was.", "rev-vdW-DF2": [-0.92, 0.45, 8.5, 9.4, 10.0], "r²SCAN+rVV10": [-0.93, 0.55, 7.4, 8.5, 9.2], "optB88-vdW": [-0.99, 0.38, 9.2, 9.9, 10.5], "RPBE": [-1.0, 0.41, 9.0, 9.8, 10.3], "log10_prefactor": 13.3}, {"step": "SiH3N(CH3)2* → SiH3N(CH3)2(g)", "rev-vdW-DF2": [1.38, 1.38, 5.2, 7.6, 9.3], "r²SCAN+rVV10": [1.54, 1.54, 3.4, 6.2, 8.1], "optB88-vdW": [1.26, 1.26, 6.4, 8.7, 10.2], "RPBE": [0.08, 0.08, 13.0, 13.1, 13.1], "log10_prefactor": 19.7}]}, "the_precursor_alone": {"about": "One dose and purge of the precursor on the clean face at 400 °C, in rev-vdW-DF2's simulation.", "gases_given_off_less_taken_up_per_nm2": {"ZrCl4(g)": -0.57}, "left_on_each_nm2": {"Si*": 4.4, "Cl*": 2.3}, "one_of_its_routes": "ZrSi2(s) + ZrCl4(g) → 2 ZrSi(s) + 4 Cl*", "steps": [{"step": "ZrCl4(g) → ZrCl4*", "values": "as above"}, {"step": "ZrCl4* → ZrCl3* + Cl*", "values": "as above"}, {"step": "ZrCl3* → ZrCl2* + Cl*", "values": "as above"}, {"step": "ZrCl2* → ZrCl* + Cl*", "values": "as above"}, {"step": "ZrCl* → Zr* + Cl*", "values": "as above"}, {"step": "Zr* → Zr(s)", "values": "as above"}, {"step": "ZrSi2(s) → ZrSi(s) + Si*", "times": "2", "reaction_energy_eV": {"rev-vdW-DF2": -0.1, "r²SCAN+rVV10": -0.19, "optB88-vdW": -0.13, "RPBE": -0.17}}, {"step": "1/2 Zr(s) + Si* → 1/2 ZrSi2(s)", "times": "2", "values": "as above"}]}, "by_thermodynamics": {"about": "Each reactant's most favourable overall reaction by itself or with the film, whatever its rate, among the calculated solids and this network's gases, by rev-vdW-DF2's free energy at 300 °C.", "ZrCl4": "none", "SiH3N(CH3)2": {"reaction": "7/11 ZrSi2(s) + SiH3N(CH3)2(g) → 1/11 Si3N4(s) + 2 SiC(s) + 7/11 ZrN(s) + 9/2 H2(g)", "electronic energy, and free energy at 200, 300 and 400 °C with each gas at 1 bar, in eV": {"rev-vdW-DF2": [-2.01, -4.29, -4.62, -4.96], "r²SCAN+rVV10": [-2.11, -4.39, -4.72, -5.06], "optB88-vdW": [-2.2, -4.49, -4.81, -5.15], "RPBE": [-0.78, -3.07, -3.39, -3.73]}, "agreement": "The functionals agree on the sign at 300 °C, where they differ by up to 1.42 eV, or 32% of its mean size."}}, "decomposition_in_the_gas": {"method": "Single points in Gaussian bases in our DFT code, on PBE0-D3(BJ) structures, for the single steps that a search with the learned potential OrbMol-v2 found likeliest. Saddles have transition-state theory's rates, and bonds that break without one a ceiling, from rejoining at every collision. The rates are for 10 Pa of the vapour in 100 Pa of N2, and are forward ones alone, so less is lost where the products rejoin. Surfaces, chains and routes of several steps aren't counted, and can be far faster. Against 5 measured rates of silanes' and aluminium alkyls' eliminations at high pressure, the rates were off by a mean factor of 18.1 in ωB97M-V, 19.8 in PBE0-D3(BJ) and 86.0 in r²SCAN-D4. As free-energy barriers, in ωB97M-V, 8 differences between them of over 0.2 eV (0.68 on average) were 29% off, and 100% had the right sign. So ωB97M-V missed our pass mark (tenfold, with differences under 50% off and 85% right in sign). No transition metal's rate was checked, nor the slowing at low pressure. These rates aren't in the simulation.", "ZrCl4": {"fastest_at_400_°C": "ZrCl4 → ZrCl3 + Cl", "log10 of a ceiling on the calculated channels' forward rate per second at 200, 300 and 400 °C": {"ωB97M-V": [-35.0, -26.0, -19.9], "PBE0-D3(BJ)": [-35.0, -26.1, -19.9], "r²SCAN-D4": [-35.9, -26.8, -20.5], "ωB97M(2)": [-35.0, -26.0, -19.9], "CCSD(T)": [-34.6, -25.7, -19.7]}}, "SiH3N(CH3)2": {"fastest_at_400_°C": "SiH3N(CH3)2 → SiHN(CH3)2 + H2", "log10 of the calculated channels' forward rate per second at 200, 300 and 400 °C": {"ωB97M-V": [-14.8, -9.8, -6.3], "PBE0-D3(BJ)": [-13.4, -8.7, -5.3], "r²SCAN-D4": [-12.9, -8.3, -4.9], "ωB97M(2)": [-15.8, -10.6, -7.0], "CCSD(T)": [-15.0, -10.0, -6.5]}}}}, "simulated_growth": {"about": "Simulated every 25 °C. Growth is the metal's atoms a nm² in the last cycle, and counts from 0.15. It's unlimited, as in chemical vapour deposition, if it's over 30 or if a dose of the precursor by itself still deposits over a quarter as much after 200 to 1,900 s of it, on the shared steps, which lack any traps or routes that this cycle's add. That deposit may then still be changing, by tenfold or more. What one reactant deposits otherwise is named at about that share, and etching is a net loss of the metal. Such rates assume an endless supply of gas. Self-limited growth needn't be saturated, since the cycle may clear the residues that stop a reactant by itself. A window is where growth is self-limited, the metal's share of the deposit is within 9 at.% of the film's, the precursor doesn't go on depositing with its residues, and no foreign solid is named. One is named only if it's favoured at the end of every dose (in unlimited growth, of the precursor's), among the elements and the incomplete set of compounds, nearly all binary, that were calculated. The face also has to hold over one atom a nm² of each of its foreign elements, even if only in whole ligands, so a solid may be favoured within a window too. Of several, the one that gains most for each of its atoms is named, though another may be more stable. Wherever growth passed those tests as self-limited, up to five cycles were also run with the precursor's dose 100 times as long, and likewise with that of any co-reactant with Al or Zn. The precursor's part of a deposit is its metal, and that co-reactant's is all the rest. Unless that part was then under 4.5 atoms a nm², or under 7.5 times the usual growth, whole runs followed with the dose 10 and 100 times as long, and one that swings gives its mean. A rise from one length to the next is steep if each usual dose's length adds over 0.15 atoms a nm², and over a quarter of the usual growth. Growth doesn't count as self-limited where that part passes 45 atoms a nm² (80 for the precursor on a metal, with a co-reactant of Si or B, or with one of Al or Zn where the precursor alone deposits under 0.15) with or after a steep rise, even if it then levels off. Where the hundredfold dose gave under 45, but over 13.5 and over 22.5 times the usual growth, a dose 1,000 times as long was run too, which counts only if its own rise is steep. All those runs start from the clean face, which a longer dose can poison sooner, so a rise can be missed. The amounts are given up to 400 °C, and not for the further runs. All four functionals put every checked deposition from a halide, a carbonyl or RuO4 too far uphill, by about half of its enthalpy's mean size, so a lack of growth, or etching, may be false even where they agree.", "doubt": "Near or below the simulated amounts of N*, DFT's layers rebuild the face or react, so their saturation is unsure, and a real face may go on reacting.", "rev-vdW-DF2": {"outcomes": {"50 to 100 °C": "no growth of ZrSi2, with solid Si3N4 favoured", "125 °C": "no growth of ZrSi2", "150 to 300 °C": "no growth of ZrSi2, with solid Si3N4 favoured", "325 °C": "no growth of ZrSi2, with solid SiC favoured", "350 to 450 °C": "no growth of ZrSi2, with solid C favoured", "475 to 625 °C": "self-limited growth, with solid C favoured", "650 °C": "self-limited growth, with solid C favoured; a dose converts or removes nearly all of the main solid within reach, so the amounts may depend on that assumed depth"}, "°C": [100, 150, 200, 250, 300, 350, 400], "Zr in a cycle": [0, 0, 0, 0, 0, 0, 0], "Si in a cycle": [0, 0, 0, 0, 0.0053, 0, 0.0058], "Zr from the precursor alone": [0, 0, 0, 0.028, 0, 0, 0], "still_changing_in_the_last_cycle": "350 and 500 to 525 °C", "at_400_°C_where_the_cycles_give_no_growth": {"left_on_each_nm2": {"Si*": 9.8, "N*": 7.5, "C2*": 6.5, "C*": 0.059}, "most_limiting_step": "ZrCl* → Zr* + Cl*, in the dose and purge of ZrCl4. Its barrier on the bare face is 1.32 eV. Made ten times faster both ways, it raises the growth a few cycles later from 0.0029 to 0.013, the most of 22 tried that pile up no residue. Over the last 20 of 200 more cycles the mean growth is 0.013 with that haste, and 0.0029 without. It makes a bare adatom, which real growth may not need."}}, "r²SCAN+rVV10": {"outcomes": {"50 to 350 °C": "no growth of ZrSi2, with solid Si3N4 favoured", "375 to 475 °C": "no growth of ZrSi2, with solid SiC favoured", "500 to 575 °C": "no growth of ZrSi2, with solid C favoured", "600 °C": "self-limited growth, with solid SiC favoured", "625 to 650 °C": "self-limited growth, with solid C favoured"}, "°C": [100, 150, 200, 250, 300, 350, 400], "Zr in a cycle": [0, 0, 0, 0, 0, 0, 0], "Si in a cycle": [0, 0, 0, 0, 0, 0, 0.0099], "Zr from the precursor alone": [0, 0, 0, 0, 0.025, 0, 0], "still_changing_in_the_last_cycle": "450 and 625 to 650 °C", "at_400_°C_where_the_cycles_give_no_growth": {"left_on_each_nm2": {"Si*": 12, "N*": 4.7, "C2*": 3.6, "C*": 1.1}, "most_limiting_step": "None was confirmed. Making SiCl2* → SiCl2(g) ten times faster both ways raises the growth a few cycles later from 0.0048 to 0.011, the most of 19 tried that pile up no residue, but that gain fades. Over the last 20 of 200 more cycles the mean growth is 0.00034 with that haste, and 0.0025 without. No other step was followed so long."}}, "optB88-vdW": {"outcomes": {"50 to 300 °C": "no growth of ZrSi2, with solid Si3N4 favoured", "325 to 350 °C": "no growth of ZrSi2, with solid SiC favoured", "375 to 450 °C": "no growth of ZrSi2, with solid C favoured", "475 to 625 °C": "self-limited growth, with solid C favoured", "650 °C": "self-limited growth, with solid C favoured; a dose converts or removes nearly all of the main solid within reach, so the amounts may depend on that assumed depth"}, "°C": [100, 150, 200, 250, 300, 350, 400], "Zr in a cycle": [0, 0, 0, 0, 0, 0, 0.0075], "Si in a cycle": [0, 0, 0, 0, 0.0052, 0.005, 0.015], "Zr from the precursor alone": [0, 0, 0, 0.025, 0.02, 0, 0], "still_changing_in_the_last_cycle": "350 and 475 to 550 °C", "at_400_°C_where_the_cycles_give_no_growth": {"left_on_each_nm2": {"Si*": 8.6, "N*": 8.3, "C2*": 6.5, "C*": 0.1}, "most_limiting_step": "ZrCl* → Zr* + Cl*, in the dose and purge of ZrCl4. Its barrier on the bare face is 1.37 eV. Made ten times faster both ways, it raises the growth a few cycles later from 0.0075 to 0.022, the most of 18 tried that pile up no residue. Over the last 20 of 200 more cycles the mean growth is 0.021 with that haste, and 0.0073 without. It makes a bare adatom, which real growth may not need."}}, "RPBE": {"outcomes": {"50 to 650 °C": "no growth of ZrSi2"}, "°C": [100, 150, 200, 250, 300, 350, 400], "Zr in a cycle": [0, 0, 0, 0, 0, 0, 0], "Si in a cycle": [0, 0, 0, 0, 0, 0, 0], "Zr from the precursor alone": [0, 0, 0, 0, 0, 0, 0], "at_400_°C_where_the_cycles_give_no_growth": {"left_on_each_nm2": {"Si*": 6.6, "Cl*": 0.086}, "most_limiting_step": "SiH3N(CH3)2* → SiH2N(CH3)2* + H*, in the dose and purge of SiH3N(CH3)2. Its barrier on the bare face is 0.23 eV. Made ten times faster both ways, it raises the growth a few cycles later from 0.0026 to 0.0071, the most of 18 tried that pile up no residue. Over the last 20 of 200 more cycles the mean growth is 0.011 with that haste, and 0.0026 without."}}, "rev-vdW-DF2, if every adsorbate crowds every other": {"50 to 200 °C": "no growth of ZrSi2, with solid Si3N4 favoured", "225 to 475 °C": "no growth of ZrSi2", "500 to 525 °C": "self-limited growth", "550 to 625 °C": "self-limited growth, with solid Si3N4 favoured", "650 °C": "self-limited growth, with solid Si3N4 favoured; a dose converts or removes nearly all of the main solid within reach, so the amounts may depend on that assumed depth"}, "rev-vdW-DF2, if a metal atom can join or leave the film with one halogen, as at a kink": {"50 to 100 °C": "no growth of ZrSi2, with solid Si3N4 favoured", "125 °C": "no growth of ZrSi2", "150 to 250 °C": "no growth of ZrSi2, with solid Si3N4 favoured", "275 °C": "no growth of ZrSi2, with solid SiC favoured", "300 to 425 °C": "no growth of ZrSi2, with solid C favoured", "450 to 625 °C": "self-limited growth, with solid C favoured", "650 °C": "self-limited growth, with solid C favoured; a dose converts or removes nearly all of the main solid within reach, so the amounts may depend on that assumed depth"}}, "one_simulated_cycle": {"about": "Cycle 100 of rev-vdW-DF2's simulation at 475 °C, on each nm². Only the largest amounts are given.", "doses": [{"dose": "ZrCl4", "gases_given_off_less_taken_up": {"SiCl2(g)": 0.32, "ZrCl4(g)": -0.16}, "left_after_its_purge": {"N*": 10, "Si*": 6.9, "C2*": 6.5, "C*": 0.099}, "change_in_solids": {"ZrSi2(s)": 0.16}}, {"dose": "SiH3N(CH3)2", "gases_given_off_less_taken_up": {"H2(g)": 1.3, "SiH3N(CH3)2(g)": -0.62, "CH3NCH2(g)": 0.58, "C2H2(g)": 0.032, "HCN(g)": 0.013}, "left_after_its_purge": {"N*": 10, "Si*": 7.5, "C2*": 6.5, "C*": 0.096}, "change_in_solids": {}}], "atoms_still_piling_up_in_each_cycle": {"N": 0.025}}, "simulated_window_up_to_400_°C": {"rev-vdW-DF2": "none", "r²SCAN+rVV10": "none", "optB88-vdW": "none", "RPBE": "none", "agreement": "No functional has one.", "rev-vdW-DF2, if every adsorbate crowds every other": "none", "rev-vdW-DF2, if a metal atom can join or leave the film with one halogen, as at a kink": "none"}}